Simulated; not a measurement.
{"material": "amorphous B₀.₅Ga₀.₅O₁.₀₉N₀.₂₇ on 4H-SiC", "family": "amorphous insulators on GaN and silicon carbide", "design": {"channel": "4H-SiC", "host": "Ga", "guest": "B", "share": 0.5, "nitrogen": 0.2}, "what": "one periodic stack of amorphous B₀.₅Ga₀.₅O₁.₀₉N₀.₂₇ and 4H-SiC(0001), with two interfaces", "formula": "Ga26B26C120H24N16O66Si120", "method": "Quenched from the melt with the learned potential PET-MAD, and partly relaxed in r²SCAN with the channel's inner planes held. The barriers use this stack's line-up, HSE06 edges for the channel, and dielectric-dependent PBE0 edges for the vibrating glass. The channel is two mirrored halves, whose backs are capped with hydrogen and face each other across a gap.", "check_against_measurements": {"summary": "Barriers for holes were compared with 18 photoemission values from three groups, mostly of simple oxides on GaN. A change of insulator within one group's values was 0.63 eV off, against 1.03 eV for predicting no change, but among the metal oxides alone it was hardly better than predicting no change. Barriers for electrons failed the same check (1.6 eV off, no better than no change), and oxynitrides, the interface's own dipole and the other properties are unchecked.", "properties": {"barrier for holes": {"bar": "missed, with an error in a change of 0.63 eV, where 0.5 was allowed and predicting no change gives 1.03", "least_change_taken_as_resolved": "0.65 eV"}}, "failed": {"barrier for electrons": "an error in a change of 1.63 eV, against a bar of 0.50 and 1.60 for predicting no change"}}, "known_limit": "Against 12 measured cases on GaN and SiC, ten of this method's conduction edges were within about 0.8 eV, as often high as low. MgO's was about 3 eV too low, and that of an oxide of Al and Ti 1.5 eV too high. So a change in the barrier for electrons between insulators was no better than predicting none.", "caveats": ["By our own rule, a cell is partly crystallised if its cations' strongest Bragg peak is over half a perfect crystal's. Glassy ones have 0.15 to 0.4 of it, and some lie between.", "The hybrid's gaps of these glasses can miss those of real films by about 2 eV either way. Silica's is 9.9 eV against a measured 8.9 (Afanas'ev and Stesmans, 2000), and MgO's barriers on GaN are 2.3 eV for holes and 0.1 for electrons, against a measured 1.2 and 2.8 (Supardan and colleagues, 2019)."], "quench_ps": 13.8, "partly_crystallised": false, "strongest_bragg_peak_of_the_cations": 0.168, "barriers_ev": {"electrons": 0.907, "holes": 1.544}, "r2scan_gap_at_one_k_point_ev": 2.283, "largest_force_left_ev_angstrom": 0.09, "structure_from_learned_potential": {"lattice_angstrom": [[9.228, 5.328, 0.0], [-9.228, 5.328, 0.0], [0.0, 0.0, 48.062]], "sites_fractional": [["Si", 0.0022, 0.5039, 0.57], ["Si", 0.1688, 0.8332, 0.5716], ["Si", 0.9985, 0.0012, 0.5685], ["Si", 0.1754, 0.34, 0.5681], ["Si", 0.3336, 0.6666, 0.5683], ["Si", 0.3312, 0.171, 0.5716], ["Si", 0.5062, 0.5083, 0.5673], ["Si", 0.6782, 0.8428, 0.5709], ["Si", 0.4982, 0.0055, 0.5705], ["Si", 0.6723, 0.338, 0.5709], ["Si", 0.8361, 0.6676, 0.5702], ["Si", 0.8333, 0.1707, 0.5704], ["C", 0.169, 0.6697, 0.5567], ["C", 0.3315, 0.0034, 0.5581], ["C", 0.1672, 0.1695, 0.557], ["C", 0.3384, 0.5044, 0.5547], ["C", 0.504, 0.8376, 0.5591], ["C", 0.5029, 0.3369, 0.5584], ["C", 0.6723, 0.6735, 0.5568], ["C", 0.8357, 0.0064, 0.5559], ["C", 0.6664, 0.17, 0.5572], ["C", 0.8349, 0.5013, 0.5567], ["C", 0.0031, 0.8346, 0.5576], ["C", 0.0044, 0.3369, 0.558], ["Si", 0.1667, 0.6674, 0.5177], ["Si", 0.3325, 0.0005, 0.5183], ["Si", 0.1667, 0.1669, 0.5176], ["Si", 0.3339, 0.5006, 0.5164], ["Si", 0.5012, 0.8345, 0.5184], ["Si", 0.5006, 0.3334, 0.5181], ["Si", 0.668, 0.6683, 0.5175], ["Si", 0.8333, 0.0011, 0.5174], ["Si", 0.6664, 0.1673, 0.5179], ["Si", 0.8333, 0.4999, 0.5177], ["Si", 0.0008, 0.8331, 0.5181], ["Si", 0.0005, 0.3336, 0.518], ["C", 0.1667, 0.5, 0.5048], ["C", 0.3333, 0.8333, 0.5048], ["C", 0.1667, 1.0, 0.5048], ["C", 0.3333, 0.3333, 0.5048], ["C", 0.5, 0.6667, 0.5048], ["C", 0.5, 0.1667, 0.5048], ["C", 0.6667, 0.5, 0.5048], ["C", 0.8333, 0.8333, 0.5048], ["C", 0.6667, 1.0, 0.5048], ["C", 0.8333, 0.3333, 0.5048], ["C", 0.0, 0.6667, 0.5048], ["C", 0.0, 0.1667, 0.5048], ["Si", 0.1667, 0.5, 0.4654], ["Si", 0.3333, 0.8333, 0.4654], ["Si", 0.1667, 1.0, 0.4654], ["Si", 0.3333, 0.3333, 0.4654], ["Si", 0.5, 0.6667, 0.4654], ["Si", 0.5, 0.1667, 0.4654], ["Si", 0.6667, 0.5, 0.4654], ["Si", 0.8333, 0.8333, 0.4654], ["Si", 0.6667, 1.0, 0.4654], ["Si", 0.8333, 0.3333, 0.4654], ["Si", 0.0, 0.6667, 0.4654], ["Si", 0.0, 0.1667, 0.4654], ["C", 0.1667, 0.6667, 0.4523], ["C", 0.3333, 0.0, 0.4523], ["C", 0.1667, 0.1667, 0.4523], ["C", 0.3333, 0.5, 0.4523], ["C", 0.5, 0.8333, 0.4523], ["C", 0.5, 0.3333, 0.4523], ["C", 0.6667, 0.6667, 0.4523], ["C", 0.8333, 0.0, 0.4523], ["C", 0.6667, 0.1667, 0.4523], ["C", 0.8333, 0.5, 0.4523], ["C", 0.0, 0.8333, 0.4523], ["C", 0.0, 0.3333, 0.4523], ["Si", 0.1667, 0.6667, 0.413], ["Si", 0.3333, 0.0, 0.413], ["Si", 0.1667, 0.1667, 0.413], ["Si", 0.3333, 0.5, 0.413], ["Si", 0.5, 0.8333, 0.413], ["Si", 0.5, 0.3333, 0.413], ["Si", 0.6667, 0.6667, 0.413], ["Si", 0.8333, 0.0, 0.413], ["Si", 0.6667, 0.1667, 0.413], ["Si", 0.8333, 0.5, 0.413], ["Si", 0.0, 0.8333, 0.413], ["Si", 0.0, 0.3333, 0.413], ["C", 1.0, 0.5, 0.4], ["C", 0.1667, 0.8333, 0.4], ["C", 0.0, 0.0, 0.4], ["C", 0.1667, 0.3333, 0.4], ["C", 0.3333, 0.6667, 0.4], ["C", 0.3333, 0.1667, 0.4], ["C", 0.5, 0.5, 0.4], ["C", 0.6667, 0.8333, 0.4], ["C", 0.5, 1.0, 0.4], ["C", 0.6667, 0.3333, 0.4], ["C", 0.8333, 0.6667, 0.4], ["C", 0.8333, 0.1667, 0.4], ["Si", 1.0, 0.5, 0.3606], ["Si", 0.1667, 0.8333, 0.3606], ["Si", 0.0, 0.0, 0.3606], ["Si", 0.1667, 0.3333, 0.3606], ["Si", 0.3333, 0.6667, 0.3606], ["Si", 0.3333, 0.1667, 0.3606], ["Si", 0.5, 0.5, 0.3606], ["Si", 0.6667, 0.8333, 0.3606], ["Si", 0.5, 1.0, 0.3606], ["Si", 0.6667, 0.3333, 0.3606], ["Si", 0.8333, 0.6667, 0.3606], ["Si", 0.8333, 0.1667, 0.3606], ["C", 0.1667, 0.6667, 0.3475], ["C", 0.3333, 0.0, 0.3475], ["C", 0.1667, 0.1667, 0.3475], ["C", 0.3333, 0.5, 0.3475], ["C", 0.5, 0.8333, 0.3475], ["C", 0.5, 0.3333, 0.3475], ["C", 0.6667, 0.6667, 0.3475], ["C", 0.8333, 0.0, 0.3475], ["C", 0.6667, 0.1667, 0.3475], ["C", 0.8333, 0.5, 0.3475], ["C", 0.0, 0.8333, 0.3475], ["C", 0.0, 0.3333, 0.3475], ["H", 0.1667, 0.6667, 0.3253], ["H", 0.3333, 0.0, 0.3253], ["H", 0.1667, 0.1667, 0.3253], ["H", 0.3333, 0.5, 0.3253], ["H", 0.5, 0.8333, 0.3253], ["H", 0.5, 0.3333, 0.3253], ["H", 0.6667, 0.6667, 0.3253], ["H", 0.8333, 0.0, 0.3253], ["H", 0.6667, 0.1667, 0.3253], ["H", 0.8333, 0.5, 0.3253], ["H", 0.0, 0.8333, 0.3253], ["H", 0.0, 0.3333, 0.3253], ["Si", 0.9968, 0.5008, 0.0007], ["Si", 0.1641, 0.8333, 0.9989], ["Si", 0.9969, 0.9998, 0.0007], ["Si", 0.1628, 0.3324, 0.9997], ["Si", 0.3365, 0.6693, 0.9986], ["Si", 0.3256, 0.1618, 0.999], ["Si", 0.4965, 0.4979, 0.9995], ["Si", 0.6706, 0.8411, 0.999], ["Si", 0.5002, 0.005, 0.0009], ["Si", 0.6589, 0.3245, 0.9995], ["Si", 0.8284, 0.6641, 0.0007], ["Si", 0.8278, 0.1619, 0.0019], ["C", 0.1674, 0.6672, 0.0118], ["C", 0.3288, 0.9977, 0.0134], ["C", 0.1633, 0.1676, 0.0131], ["C", 0.3306, 0.5007, 0.0121], ["C", 0.5001, 0.835, 0.0122], ["C", 0.4956, 0.3308, 0.0122], ["C", 0.6635, 0.6683, 0.0122], ["C", 0.8328, 0.9996, 0.0145], ["C", 0.6648, 0.1665, 0.0147], ["C", 0.8275, 0.4963, 0.0125], ["C", 0.9977, 0.8311, 0.013], ["C", 0.997, 0.3338, 0.013], ["Si", 0.1676, 0.6673, 0.052], ["Si", 0.3321, 0.9995, 0.0522], ["Si", 0.1662, 0.167, 0.0523], ["Si", 0.3328, 0.5004, 0.052], ["Si", 0.5, 0.8334, 0.052], ["Si", 0.4991, 0.3325, 0.0519], ["Si", 0.6662, 0.6674, 0.052], ["Si", 0.8331, 0.9995, 0.053], ["Si", 0.6661, 0.1667, 0.053], ["Si", 0.8318, 0.4988, 0.0522], ["Si", 0.0001, 0.8332, 0.0523], ["Si", 0.9997, 0.3334, 0.0524], ["C", 0.1667, 0.5, 0.0654], ["C", 0.3333, 0.8333, 0.0654], ["C", 0.1667, 1.0, 0.0654], ["C", 0.3333, 0.3333, 0.0654], ["C", 0.5, 0.6667, 0.0654], ["C", 0.5, 0.1667, 0.0654], ["C", 0.6667, 0.5, 0.0654], ["C", 0.8333, 0.8333, 0.0654], ["C", 0.6667, 1.0, 0.0654], ["C", 0.8333, 0.3333, 0.0654], ["C", 0.0, 0.6667, 0.0654], ["C", 0.0, 0.1667, 0.0654], ["Si", 0.1667, 0.5, 0.1048], ["Si", 0.3333, 0.8333, 0.1048], ["Si", 0.1667, 1.0, 0.1048], ["Si", 0.3333, 0.3333, 0.1048], ["Si", 0.5, 0.6667, 0.1048], ["Si", 0.5, 0.1667, 0.1048], ["Si", 0.6667, 0.5, 0.1048], ["Si", 0.8333, 0.8333, 0.1048], ["Si", 0.6667, 1.0, 0.1048], ["Si", 0.8333, 0.3333, 0.1048], ["Si", 0.0, 0.6667, 0.1048], ["Si", 0.0, 0.1667, 0.1048], ["C", 0.1667, 0.6667, 0.1179], ["C", 0.3333, 0.0, 0.1179], ["C", 0.1667, 0.1667, 0.1179], ["C", 0.3333, 0.5, 0.1179], ["C", 0.5, 0.8333, 0.1179], ["C", 0.5, 0.3333, 0.1179], ["C", 0.6667, 0.6667, 0.1179], ["C", 0.8333, 0.0, 0.1179], ["C", 0.6667, 0.1667, 0.1179], ["C", 0.8333, 0.5, 0.1179], ["C", 0.0, 0.8333, 0.1179], ["C", 0.0, 0.3333, 0.1179], ["Si", 0.1667, 0.6667, 0.1572], ["Si", 0.3333, 0.0, 0.1572], ["Si", 0.1667, 0.1667, 0.1572], ["Si", 0.3333, 0.5, 0.1572], ["Si", 0.5, 0.8333, 0.1572], ["Si", 0.5, 0.3333, 0.1572], ["Si", 0.6667, 0.6667, 0.1572], ["Si", 0.8333, 0.0, 0.1572], ["Si", 0.6667, 0.1667, 0.1572], ["Si", 0.8333, 0.5, 0.1572], ["Si", 0.0, 0.8333, 0.1572], ["Si", 0.0, 0.3333, 0.1572], ["C", 1.0, 0.5, 0.1702], ["C", 0.1667, 0.8333, 0.1702], ["C", 0.0, 0.0, 0.1702], ["C", 0.1667, 0.3333, 0.1702], ["C", 0.3333, 0.6667, 0.1702], ["C", 0.3333, 0.1667, 0.1702], ["C", 0.5, 0.5, 0.1702], ["C", 0.6667, 0.8333, 0.1702], ["C", 0.5, 1.0, 0.1702], ["C", 0.6667, 0.3333, 0.1702], ["C", 0.8333, 0.6667, 0.1702], ["C", 0.8333, 0.1667, 0.1702], ["Si", 1.0, 0.5, 0.2096], ["Si", 0.1667, 0.8333, 0.2096], ["Si", 0.0, 0.0, 0.2096], ["Si", 0.1667, 0.3333, 0.2096], ["Si", 0.3333, 0.6667, 0.2096], ["Si", 0.3333, 0.1667, 0.2096], ["Si", 0.5, 0.5, 0.2096], ["Si", 0.6667, 0.8333, 0.2096], ["Si", 0.5, 1.0, 0.2096], ["Si", 0.6667, 0.3333, 0.2096], ["Si", 0.8333, 0.6667, 0.2096], ["Si", 0.8333, 0.1667, 0.2096], ["C", 0.1667, 0.6667, 0.2227], ["C", 0.3333, 0.0, 0.2227], ["C", 0.1667, 0.1667, 0.2227], ["C", 0.3333, 0.5, 0.2227], ["C", 0.5, 0.8333, 0.2227], ["C", 0.5, 0.3333, 0.2227], ["C", 0.6667, 0.6667, 0.2227], ["C", 0.8333, 0.0, 0.2227], ["C", 0.6667, 0.1667, 0.2227], ["C", 0.8333, 0.5, 0.2227], ["C", 0.0, 0.8333, 0.2227], ["C", 0.0, 0.3333, 0.2227], ["H", 0.1667, 0.6667, 0.2449], ["H", 0.3333, 0.0, 0.2449], ["H", 0.1667, 0.1667, 0.2449], ["H", 0.3333, 0.5, 0.2449], ["H", 0.5, 0.8333, 0.2449], ["H", 0.5, 0.3333, 0.2449], ["H", 0.6667, 0.6667, 0.2449], ["H", 0.8333, 0.0, 0.2449], ["H", 0.6667, 0.1667, 0.2449], ["H", 0.8333, 0.5, 0.2449], ["H", 0.0, 0.8333, 0.2449], ["H", 0.0, 0.3333, 0.2449], ["O", 0.1986, 0.9769, 0.6558], ["B", 0.906, 0.4023, 0.804], ["Ga", 0.07, 0.0594, 0.6604], ["O", 0.9009, 0.2665, 0.7263], ["O", 0.5314, 0.1667, 0.9239], ["O", 0.6116, 0.5154, 0.6456], ["O", 0.5313, 0.1548, 0.6515], ["O", 0.7393, 0.016, 0.82], ["O", 0.3827, 0.8664, 0.6679], ["O", 0.8256, 0.6593, 0.9663], ["O", 0.0517, 0.1364, 0.7518], ["O", 0.3655, 0.9114, 0.9125], ["O", 0.1824, 0.1295, 0.9165], ["Ga", 0.1993, 0.4073, 0.6651], ["O", 0.6316, 0.6783, 0.9206], ["N", 0.92, 0.5732, 0.6553], ["Ga", 0.9927, 0.607, 0.7614], ["N", 0.9974, 0.2785, 0.9163], ["O", 0.319, 0.4736, 0.9156], ["B", 0.6566, 0.5884, 0.7044], ["Ga", 0.6193, 0.5657, 0.8917], ["N", 0.3119, 0.1779, 0.6072], ["O", 0.3775, 0.6183, 0.7527], ["B", 0.4006, 0.0001, 0.8577], ["O", 0.965, 0.8247, 0.9246], ["B", 0.9142, 0.0229, 0.7656], ["Ga", 0.2118, 0.9633, 0.6958], ["O", 0.3905, 0.5325, 0.6403], ["O", 0.2053, 0.4386, 0.8701], ["O", 0.3101, 0.5514, 0.6946], ["O", 0.9801, 0.9943, 0.6022], ["B", 0.8046, 0.1298, 0.8033], ["O", 0.0696, 0.2865, 0.6926], ["B", 0.78, 0.9948, 0.6633], ["O", 0.0794, 0.7261, 0.8501], ["O", 0.7632, 0.5425, 0.8796], ["B", 0.9879, 0.8516, 0.7893], ["B", 0.3933, 0.5161, 0.7124], ["O", 0.9997, 0.5089, 0.6035], ["O", 0.83, 0.6594, 0.6036], ["B", 0.9834, 0.4846, 0.6648], ["O", 0.3197, 0.6299, 0.6021], ["O", 0.28, 0.9571, 0.8412], ["N", 0.3179, 0.3946, 0.7314], ["B", 0.466, 0.945, 0.7354], ["O", 0.6649, 0.3339, 0.747], ["Ga", 0.7455, 0.0786, 0.7374], ["O", 0.1803, 0.8235, 0.606], ["B", 0.8638, 0.1447, 0.9059], ["O", 0.3042, 0.1445, 0.9659], ["Ga", 0.0134, 0.3529, 0.8792], ["O", 0.4288, 0.0956, 0.8794], ["Ga", 0.6625, 0.1519, 0.6241], ["O", 0.9557, 0.5286, 0.8191], ["O", 0.93, 0.4227, 0.7761], ["Ga", 0.8063, 0.8043, 0.9438], ["N", 0.1616, 0.8273, 0.9617], ["B", 0.9954, 0.5847, 0.8449], ["O", 0.7162, 0.862, 0.6046], ["B", 0.2914, 0.4652, 0.7544], ["O", 0.6518, 0.4579, 0.707], ["N", 0.8221, 0.1527, 0.9665], ["Ga", 0.1742, 0.2797, 0.9292], ["O", 0.1279, 0.7573, 0.6991], ["Ga", 0.1018, 0.6579, 0.6281], ["B", 0.2458, 0.2506, 0.6207], ["O", 0.9045, 0.3692, 0.6822], ["O", 0.488, 0.4966, 0.9659], ["O", 0.6832, 0.3401, 0.6061], ["Ga", 0.2691, 0.7022, 0.6863], ["Ga", 0.4596, 0.6093, 0.942], ["O", 0.9398, 0.9471, 0.7865], ["B", 0.7608, 0.0194, 0.9514], ["O", 0.1868, 0.4117, 0.7739], ["O", 0.6919, 0.0463, 0.6531], ["N", 0.8744, 0.9688, 0.6464], ["O", 0.4916, 0.5296, 0.6021], ["B", 0.5131, 0.527, 0.632], ["O", 0.9253, 0.5398, 0.9158], ["B", 0.3424, 0.5212, 0.6118], ["Ga", 0.3532, 0.0596, 0.6318], ["Ga", 0.9599, 0.3287, 0.9511], ["O", 0.1477, 0.3392, 0.9652], ["O", 0.9914, 0.9919, 0.9669], ["O", 0.4542, 0.5073, 0.8733], ["Ga", 0.0082, 0.2906, 0.7615], ["O", 0.8798, 0.5383, 0.7273], ["Ga", 0.1404, 0.9967, 0.9443], ["B", 0.5544, 0.1596, 0.952], ["O", 0.8194, 0.1716, 0.6039], ["B", 0.3077, 0.6934, 0.7472], ["O", 0.4998, 0.9606, 0.8511], ["O", 0.4903, 0.0223, 0.6045], ["B", 0.961, 0.3054, 0.7002], ["N", 0.1354, 0.5487, 0.6574], ["O", 0.4528, 0.0005, 0.7595], ["O", 0.8428, 0.2679, 0.8155], ["B", 0.4412, 0.0563, 0.906], ["O", 0.3545, 0.6857, 0.9623], ["N", 0.3345, 0.1244, 0.7174], ["Ga", 0.9838, 0.675, 0.9439], ["O", 0.5404, 0.6038, 0.7066], ["O", 0.9918, 0.5015, 0.966], ["O", 0.7767, 0.0254, 0.9222], ["B", 0.1463, 0.8522, 0.8335], ["B", 0.7305, 0.438, 0.7281], ["O", 0.0762, 0.8675, 0.8117], ["O", 0.231, 0.3675, 0.6028], ["B", 0.8747, 0.5303, 0.8903], ["Ga", 0.693, 0.056, 0.8536], ["O", 0.949, 0.7433, 0.7701], ["Ga", 0.1978, 0.1852, 0.725], ["O", 0.6392, 0.2926, 0.9656], ["N", 0.8419, 0.1649, 0.8773], ["N", 0.6928, 0.8702, 0.9631], ["Ga", 0.3483, 0.862, 0.9489], ["O", 0.7683, 0.9768, 0.6913], ["O", 0.7945, 0.7102, 0.6995], ["N", 0.1966, 0.2478, 0.6474], ["O", 0.3836, 0.8027, 0.7267], ["N", 0.5035, 0.022, 0.9657], ["B", 0.8529, 0.9413, 0.6176], ["Ga", 0.5478, 0.0285, 0.6783], ["Ga", 0.767, 0.5127, 0.6289], ["Ga", 0.4968, 0.1697, 0.7374], ["N", 0.5805, 0.0558, 0.717], ["O", 0.9481, 0.4915, 0.8687], ["O", 0.8041, 0.935, 0.7431], ["N", 0.8436, 0.1203, 0.7748], ["Ga", 0.8731, 0.9103, 0.71], ["B", 0.3255, 0.4745, 0.8855], ["O", 0.1774, 0.6641, 0.7547], ["Ga", 0.9306, 0.649, 0.6931], ["N", 0.0621, 0.0144, 0.699]]}, "structure_after_r2scan": {"lattice_angstrom": [[9.228, 5.328, 0.0], [-9.228, 5.328, 0.0], [0.0, 0.0, 48.062]], "sites_fractional": [["Si", 0.0016, 0.501, 0.5701], ["Si", 0.1694, 0.8299, 0.5717], ["Si", 0.9986, 0.9988, 0.5688], ["Si", 0.175, 0.3366, 0.5683], ["Si", 0.3333, 0.6631, 0.5689], ["Si", 0.3315, 0.1673, 0.5713], ["Si", 0.5063, 0.5055, 0.5675], ["Si", 0.6779, 0.8398, 0.5709], ["Si", 0.4986, 0.002, 0.5705], ["Si", 0.672, 0.3349, 0.5712], ["Si", 0.836, 0.665, 0.5704], ["Si", 0.8331, 0.1677, 0.5708], ["C", 0.1691, 0.6666, 0.5568], ["C", 0.3321, 0.0003, 0.558], ["C", 0.1672, 0.1669, 0.557], ["C", 0.3383, 0.5016, 0.555], ["C", 0.5035, 0.8343, 0.5593], ["C", 0.5029, 0.3345, 0.5585], ["C", 0.6721, 0.6709, 0.5569], ["C", 0.8357, 0.0041, 0.556], ["C", 0.6665, 0.1674, 0.5572], ["C", 0.8346, 0.499, 0.5567], ["C", 0.0034, 0.8325, 0.5578], ["C", 0.0041, 0.3341, 0.5582], ["Si", 0.1668, 0.6669, 0.5178], ["Si", 0.3325, 0.9999, 0.5183], ["Si", 0.1665, 0.1665, 0.5176], ["Si", 0.3339, 0.5002, 0.5167], ["Si", 0.501, 0.8337, 0.5185], ["Si", 0.5007, 0.3331, 0.5182], ["Si", 0.668, 0.6679, 0.5177], ["Si", 0.8333, 0.0008, 0.5175], ["Si", 0.6666, 0.1669, 0.518], ["Si", 0.8332, 0.4995, 0.5178], ["Si", 0.0008, 0.8327, 0.5182], ["Si", 0.0005, 0.333, 0.5181], ["C", 0.1667, 0.5, 0.5048], ["C", 0.3333, 0.8333, 0.5048], ["C", 0.1667, 1.0, 0.5048], ["C", 0.3333, 0.3333, 0.5048], ["C", 0.5, 0.6667, 0.5048], ["C", 0.5, 0.1667, 0.5048], ["C", 0.6667, 0.5, 0.5048], ["C", 0.8333, 0.8333, 0.5048], ["C", 0.6667, 1.0, 0.5048], ["C", 0.8333, 0.3333, 0.5048], ["C", 0.0, 0.6667, 0.5048], ["C", 0.0, 0.1667, 0.5048], ["Si", 0.1667, 0.5, 0.4654], ["Si", 0.3333, 0.8333, 0.4654], ["Si", 0.1667, 1.0, 0.4654], ["Si", 0.3333, 0.3333, 0.4654], ["Si", 0.5, 0.6667, 0.4654], ["Si", 0.5, 0.1667, 0.4654], ["Si", 0.6667, 0.5, 0.4654], ["Si", 0.8333, 0.8333, 0.4654], ["Si", 0.6667, 1.0, 0.4654], ["Si", 0.8333, 0.3333, 0.4654], ["Si", 0.0, 0.6667, 0.4654], ["Si", 0.0, 0.1667, 0.4654], ["C", 0.1667, 0.6667, 0.4523], ["C", 0.3333, 0.0, 0.4523], ["C", 0.1667, 0.1667, 0.4523], ["C", 0.3333, 0.5, 0.4523], ["C", 0.5, 0.8333, 0.4523], ["C", 0.5, 0.3333, 0.4523], ["C", 0.6667, 0.6667, 0.4523], ["C", 0.8333, 0.0, 0.4523], ["C", 0.6667, 0.1667, 0.4523], ["C", 0.8333, 0.5, 0.4523], ["C", 0.0, 0.8333, 0.4523], ["C", 0.0, 0.3333, 0.4523], ["Si", 0.1667, 0.6667, 0.413], ["Si", 0.3333, 0.0, 0.413], ["Si", 0.1667, 0.1667, 0.413], ["Si", 0.3333, 0.5, 0.413], ["Si", 0.5, 0.8333, 0.413], ["Si", 0.5, 0.3333, 0.413], ["Si", 0.6667, 0.6667, 0.413], ["Si", 0.8333, 0.0, 0.413], ["Si", 0.6667, 0.1667, 0.413], ["Si", 0.8333, 0.5, 0.413], ["Si", 0.0, 0.8333, 0.413], ["Si", 0.0, 0.3333, 0.413], ["C", 1.0, 0.5, 0.4], ["C", 0.1667, 0.8333, 0.4], ["C", 0.0, 0.0, 0.4], ["C", 0.1667, 0.3333, 0.4], ["C", 0.3333, 0.6667, 0.4], ["C", 0.3333, 0.1667, 0.4], ["C", 0.5, 0.5, 0.4], ["C", 0.6667, 0.8333, 0.4], ["C", 0.5, 1.0, 0.4], ["C", 0.6667, 0.3333, 0.4], ["C", 0.8333, 0.6667, 0.4], ["C", 0.8333, 0.1667, 0.4], ["Si", 1.0, 0.5, 0.3606], ["Si", 0.1667, 0.8333, 0.3606], ["Si", 0.0, 0.0, 0.3606], ["Si", 0.1667, 0.3333, 0.3606], ["Si", 0.3333, 0.6667, 0.3606], ["Si", 0.3333, 0.1667, 0.3606], ["Si", 0.5, 0.5, 0.3606], ["Si", 0.6667, 0.8333, 0.3606], ["Si", 0.5, 1.0, 0.3606], ["Si", 0.6667, 0.3333, 0.3606], ["Si", 0.8333, 0.6667, 0.3606], ["Si", 0.8333, 0.1667, 0.3606], ["C", 0.1667, 0.6667, 0.3475], ["C", 0.3333, 0.0, 0.3475], ["C", 0.1667, 0.1667, 0.3475], ["C", 0.3333, 0.5, 0.3475], ["C", 0.5, 0.8333, 0.3475], ["C", 0.5, 0.3333, 0.3475], ["C", 0.6667, 0.6667, 0.3475], ["C", 0.8333, 0.0, 0.3475], ["C", 0.6667, 0.1667, 0.3475], ["C", 0.8333, 0.5, 0.3475], ["C", 0.0, 0.8333, 0.3475], ["C", 0.0, 0.3333, 0.3475], ["H", 0.1667, 0.6667, 0.3253], ["H", 0.3333, 0.0, 0.3253], ["H", 0.1667, 0.1667, 0.3253], ["H", 0.3333, 0.5, 0.3253], ["H", 0.5, 0.8333, 0.3253], ["H", 0.5, 0.3333, 0.3253], ["H", 0.6667, 0.6667, 0.3253], ["H", 0.8333, 0.0, 0.3253], ["H", 0.6667, 0.1667, 0.3253], ["H", 0.8333, 0.5, 0.3253], ["H", 0.0, 0.8333, 0.3253], ["H", 0.0, 0.3333, 0.3253], ["Si", 0.9966, 0.499, 0.0007], ["Si", 0.1641, 0.8321, 0.9991], ["Si", 0.997, 0.9986, 0.0008], ["Si", 0.1631, 0.3314, 0.9999], ["Si", 0.3362, 0.6677, 0.9988], ["Si", 0.3255, 0.1612, 0.9991], ["Si", 0.4967, 0.497, 0.9996], ["Si", 0.6701, 0.8392, 0.9993], ["Si", 0.4999, 0.0042, 0.0011], ["Si", 0.6588, 0.3238, 0.9995], ["Si", 0.8286, 0.6628, 0.0007], ["Si", 0.8274, 0.1607, 0.0018], ["C", 0.167, 0.6658, 0.0118], ["C", 0.329, 0.9971, 0.0134], ["C", 0.1633, 0.1666, 0.0132], ["C", 0.3307, 0.4996, 0.0123], ["C", 0.4997, 0.834, 0.0123], ["C", 0.4957, 0.3301, 0.0123], ["C", 0.6637, 0.6669, 0.0123], ["C", 0.8327, 0.9986, 0.0146], ["C", 0.665, 0.1659, 0.0148], ["C", 0.8277, 0.4953, 0.0125], ["C", 0.9976, 0.8301, 0.013], ["C", 0.9969, 0.3324, 0.013], ["Si", 0.1674, 0.667, 0.0519], ["Si", 0.332, 0.9993, 0.0523], ["Si", 0.1661, 0.1668, 0.0523], ["Si", 0.3327, 0.5001, 0.052], ["Si", 0.5, 0.8333, 0.052], ["Si", 0.4991, 0.3324, 0.0518], ["Si", 0.6662, 0.6672, 0.052], ["Si", 0.8331, 0.9994, 0.0529], ["Si", 0.6661, 0.1666, 0.053], ["Si", 0.8317, 0.4985, 0.0522], ["Si", 0.0001, 0.833, 0.0523], ["Si", 0.9994, 0.333, 0.0524], ["C", 0.1667, 0.5, 0.0654], ["C", 0.3333, 0.8333, 0.0654], ["C", 0.1667, 1.0, 0.0654], ["C", 0.3333, 0.3333, 0.0654], ["C", 0.5, 0.6667, 0.0654], ["C", 0.5, 0.1667, 0.0654], ["C", 0.6667, 0.5, 0.0654], ["C", 0.8333, 0.8333, 0.0654], ["C", 0.6667, 1.0, 0.0654], ["C", 0.8333, 0.3333, 0.0654], ["C", 0.0, 0.6667, 0.0654], ["C", 0.0, 0.1667, 0.0654], ["Si", 0.1667, 0.5, 0.1048], ["Si", 0.3333, 0.8333, 0.1048], ["Si", 0.1667, 1.0, 0.1048], ["Si", 0.3333, 0.3333, 0.1048], ["Si", 0.5, 0.6667, 0.1048], ["Si", 0.5, 0.1667, 0.1048], ["Si", 0.6667, 0.5, 0.1048], ["Si", 0.8333, 0.8333, 0.1048], ["Si", 0.6667, 1.0, 0.1048], ["Si", 0.8333, 0.3333, 0.1048], ["Si", 0.0, 0.6667, 0.1048], ["Si", 0.0, 0.1667, 0.1048], ["C", 0.1667, 0.6667, 0.1179], ["C", 0.3333, 0.0, 0.1179], ["C", 0.1667, 0.1667, 0.1179], ["C", 0.3333, 0.5, 0.1179], ["C", 0.5, 0.8333, 0.1179], ["C", 0.5, 0.3333, 0.1179], ["C", 0.6667, 0.6667, 0.1179], ["C", 0.8333, 0.0, 0.1179], ["C", 0.6667, 0.1667, 0.1179], ["C", 0.8333, 0.5, 0.1179], ["C", 0.0, 0.8333, 0.1179], ["C", 0.0, 0.3333, 0.1179], ["Si", 0.1667, 0.6667, 0.1572], ["Si", 0.3333, 0.0, 0.1572], ["Si", 0.1667, 0.1667, 0.1572], ["Si", 0.3333, 0.5, 0.1572], ["Si", 0.5, 0.8333, 0.1572], ["Si", 0.5, 0.3333, 0.1572], ["Si", 0.6667, 0.6667, 0.1572], ["Si", 0.8333, 0.0, 0.1572], ["Si", 0.6667, 0.1667, 0.1572], ["Si", 0.8333, 0.5, 0.1572], ["Si", 0.0, 0.8333, 0.1572], ["Si", 0.0, 0.3333, 0.1572], ["C", 1.0, 0.5, 0.1702], ["C", 0.1667, 0.8333, 0.1702], ["C", 0.0, 0.0, 0.1702], ["C", 0.1667, 0.3333, 0.1702], ["C", 0.3333, 0.6667, 0.1702], ["C", 0.3333, 0.1667, 0.1702], ["C", 0.5, 0.5, 0.1702], ["C", 0.6667, 0.8333, 0.1702], ["C", 0.5, 1.0, 0.1702], ["C", 0.6667, 0.3333, 0.1702], ["C", 0.8333, 0.6667, 0.1702], ["C", 0.8333, 0.1667, 0.1702], ["Si", 1.0, 0.5, 0.2096], ["Si", 0.1667, 0.8333, 0.2096], ["Si", 0.0, 0.0, 0.2096], ["Si", 0.1667, 0.3333, 0.2096], ["Si", 0.3333, 0.6667, 0.2096], ["Si", 0.3333, 0.1667, 0.2096], ["Si", 0.5, 0.5, 0.2096], ["Si", 0.6667, 0.8333, 0.2096], ["Si", 0.5, 1.0, 0.2096], ["Si", 0.6667, 0.3333, 0.2096], ["Si", 0.8333, 0.6667, 0.2096], ["Si", 0.8333, 0.1667, 0.2096], ["C", 0.1667, 0.6667, 0.2227], ["C", 0.3333, 0.0, 0.2227], ["C", 0.1667, 0.1667, 0.2227], ["C", 0.3333, 0.5, 0.2227], ["C", 0.5, 0.8333, 0.2227], ["C", 0.5, 0.3333, 0.2227], ["C", 0.6667, 0.6667, 0.2227], ["C", 0.8333, 0.0, 0.2227], ["C", 0.6667, 0.1667, 0.2227], ["C", 0.8333, 0.5, 0.2227], ["C", 0.0, 0.8333, 0.2227], ["C", 0.0, 0.3333, 0.2227], ["H", 0.1667, 0.6667, 0.2449], ["H", 0.3333, 0.0, 0.2449], ["H", 0.1667, 0.1667, 0.2449], ["H", 0.3333, 0.5, 0.2449], ["H", 0.5, 0.8333, 0.2449], ["H", 0.5, 0.3333, 0.2449], ["H", 0.6667, 0.6667, 0.2449], ["H", 0.8333, 0.0, 0.2449], ["H", 0.6667, 0.1667, 0.2449], ["H", 0.8333, 0.5, 0.2449], ["H", 0.0, 0.8333, 0.2449], ["H", 0.0, 0.3333, 0.2449], ["O", 0.1984, 0.9625, 0.6549], ["B", 0.9108, 0.3825, 0.8036], ["Ga", 0.071, 0.0458, 0.66], ["O", 0.8973, 0.247, 0.7255], ["O", 0.5329, 0.1643, 0.9238], ["O", 0.6129, 0.5103, 0.6456], ["O", 0.5279, 0.1416, 0.6517], ["O", 0.7508, 0.9982, 0.8201], ["O", 0.3788, 0.8506, 0.6681], ["O", 0.8266, 0.6576, 0.9663], ["O", 0.0517, 0.1165, 0.7504], ["O", 0.3697, 0.9079, 0.9126], ["O", 0.1823, 0.1264, 0.9167], ["Ga", 0.1955, 0.3921, 0.6646], ["O", 0.6339, 0.6754, 0.9206], ["N", 0.9199, 0.5624, 0.655], ["Ga", 0.9926, 0.5859, 0.7606], ["N", 0.9999, 0.2746, 0.9165], ["O", 0.3223, 0.4713, 0.9159], ["B", 0.6525, 0.5687, 0.7034], ["Ga", 0.6221, 0.5602, 0.8922], ["N", 0.3124, 0.1693, 0.607], ["O", 0.3775, 0.5941, 0.7516], ["B", 0.4107, 0.9933, 0.857], ["O", 0.9656, 0.8224, 0.9247], ["B", 0.9174, 0.0027, 0.7648], ["Ga", 0.2128, 0.9435, 0.6947], ["O", 0.3897, 0.5241, 0.6406], ["O", 0.2089, 0.4336, 0.8704], ["O", 0.3027, 0.5308, 0.6949], ["O", 0.9802, 0.9929, 0.6025], ["B", 0.8091, 0.1087, 0.8024], ["O", 0.0598, 0.2665, 0.6904], ["B", 0.7809, 0.9856, 0.6639], ["O", 0.0812, 0.7126, 0.8489], ["O", 0.7668, 0.5378, 0.8804], ["B", 0.9978, 0.8367, 0.7883], ["B", 0.3898, 0.4962, 0.7118], ["O", 0.9978, 0.5053, 0.6035], ["O", 0.8297, 0.6564, 0.6039], ["B", 0.9811, 0.4716, 0.6642], ["O", 0.3175, 0.6232, 0.6027], ["O", 0.2852, 0.9428, 0.842], ["N", 0.3159, 0.3716, 0.7303], ["B", 0.4645, 0.9214, 0.7354], ["O", 0.6603, 0.3153, 0.7469], ["Ga", 0.7474, 0.0533, 0.7354], ["O", 0.1846, 0.8193, 0.6061], ["B", 0.8688, 0.1389, 0.906], ["O", 0.3037, 0.1431, 0.9661], ["Ga", 0.0176, 0.3463, 0.8793], ["O", 0.4403, 0.0895, 0.8787], ["Ga", 0.6625, 0.1439, 0.6247], ["O", 0.9663, 0.509, 0.8188], ["O", 0.9302, 0.4023, 0.7756], ["Ga", 0.8075, 0.8029, 0.9439], ["N", 0.1625, 0.8261, 0.9618], ["B", 0.999, 0.5705, 0.8444], ["O", 0.7158, 0.8582, 0.6047], ["B", 0.2892, 0.4402, 0.7535], ["O", 0.6479, 0.4388, 0.7066], ["N", 0.823, 0.1499, 0.9664], ["Ga", 0.1785, 0.2786, 0.9297], ["O", 0.1256, 0.7377, 0.6992], ["Ga", 0.1048, 0.6509, 0.6281], ["B", 0.2467, 0.2408, 0.6205], ["O", 0.901, 0.3584, 0.6821], ["O", 0.4885, 0.4961, 0.966], ["O", 0.6819, 0.3343, 0.6062], ["Ga", 0.2665, 0.6842, 0.6861], ["Ga", 0.4629, 0.6103, 0.9423], ["O", 0.9481, 0.9311, 0.786], ["B", 0.7623, 0.0162, 0.9515], ["O", 0.1864, 0.3876, 0.7733], ["O", 0.6929, 0.0378, 0.6541], ["N", 0.8737, 0.96, 0.6466], ["O", 0.4913, 0.5259, 0.6024], ["B", 0.5136, 0.5214, 0.6323], ["O", 0.9375, 0.5426, 0.9153], ["B", 0.3419, 0.5145, 0.6121], ["Ga", 0.352, 0.0464, 0.6307], ["Ga", 0.9625, 0.326, 0.9512], ["O", 0.1477, 0.3374, 0.9654], ["O", 0.9918, 0.9896, 0.967], ["O", 0.4576, 0.502, 0.8738], ["Ga", 0.0079, 0.2701, 0.7601], ["O", 0.8755, 0.5194, 0.7272], ["Ga", 0.141, 0.9944, 0.9444], ["B", 0.5551, 0.1579, 0.9521], ["O", 0.8188, 0.1659, 0.6043], ["B", 0.3067, 0.6686, 0.7462], ["O", 0.5127, 0.9596, 0.8492], ["O", 0.4915, 0.0163, 0.6046], ["B", 0.9549, 0.2882, 0.6991], ["N", 0.1328, 0.5342, 0.6569], ["O", 0.4521, 0.9756, 0.7597], ["O", 0.8451, 0.2471, 0.8149], ["B", 0.4468, 0.0523, 0.9057], ["O", 0.3549, 0.6843, 0.9626], ["N", 0.3341, 0.0994, 0.7175], ["Ga", 0.9858, 0.674, 0.9439], ["O", 0.5361, 0.5841, 0.7054], ["O", 0.9919, 0.4983, 0.966], ["O", 0.7823, 0.0198, 0.9224], ["B", 0.1545, 0.8393, 0.8327], ["B", 0.726, 0.419, 0.7279], ["O", 0.0919, 0.8561, 0.8098], ["O", 0.2313, 0.3606, 0.6031], ["B", 0.8805, 0.5273, 0.8902], ["Ga", 0.7054, 0.0511, 0.8525], ["O", 0.9558, 0.7262, 0.7695], ["Ga", 0.2, 0.1629, 0.7243], ["O", 0.6395, 0.291, 0.9656], ["N", 0.8485, 0.1576, 0.8774], ["N", 0.6924, 0.8671, 0.9632], ["Ga", 0.3489, 0.8602, 0.9491], ["O", 0.772, 0.9657, 0.692], ["O", 0.7911, 0.6911, 0.6988], ["N", 0.1995, 0.2362, 0.6474], ["O", 0.3819, 0.78, 0.7262], ["N", 0.5032, 0.0209, 0.9658], ["B", 0.852, 0.9365, 0.6177], ["Ga", 0.543, 0.0143, 0.6782], ["Ga", 0.7686, 0.5079, 0.6286], ["Ga", 0.497, 0.1463, 0.7374], ["N", 0.5781, 0.033, 0.717], ["O", 0.9479, 0.4815, 0.8686], ["O", 0.806, 0.911, 0.7428], ["N", 0.8459, 0.0992, 0.7739], ["Ga", 0.8749, 0.8914, 0.7093], ["B", 0.3286, 0.4701, 0.8858], ["O", 0.1754, 0.6358, 0.7536], ["Ga", 0.9283, 0.6313, 0.6931], ["N", 0.064, 0.9954, 0.6983]]}, "definitions": "The barrier for holes is the channel's valence edge less the insulator's, and that for electrons is the insulator's conduction edge less the channel's. By our own rule, the glass's valence edge passes over one filled level for every 20 anions, which in oxides usually puts it 0.2 to 0.7 eV under the highest, and with nitrogen can put it further. Its conduction edge passes over up to as many empty levels that are spread over fewer than ten atoms.", "run_times": ["r²SCAN and HSE06 on the channel's crystal (8 atoms): 8 s on 16 vCPUs (Intel Xeon).", "melt, quench and vibrations of the glass with PET-MAD, 6 runs (132 atoms): 2,709 to 4,520 s each on 4 vCPUs (AMD EPYC).", "r²SCAN relaxation of the glass in the DFT code, 6 runs (132 atoms): 322 to 1,411 s each on 16 vCPUs (Intel Xeon).", "levels of the glass in the DFT code, once with HSE06 and twice with dielectric-dependent PBE0, 6 runs (132 atoms): 458 to 920 s each on 16 vCPUs (Intel Xeon).", "melt and quench of the insulator on the channel with PET-MAD, 10 runs (302 atoms): 1,261 to 3,010 s each on 16 vCPUs (AMD EPYC, Intel Xeon).", "r²SCAN relaxation of the stack in the DFT code, 10 runs (398 atoms): 265 to 809 s each on 16 vCPUs (Intel Xeon)."]}